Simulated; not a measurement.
{"formula": "MnRuRhSi", "space_group": "F-43m", "property": "plasma frequency and Fermi velocity", "method": {"name": "r²SCAN", "program": "The DFT code and BoltzTraP2 26.3.1", "known_error": "In our tests on 28 metals, its plasma frequencies missed the measured ones by 13% in the median and were mostly too high, most of all in the magnets Fe and FeSn, at 1.7 and 2.6 times the measured."}, "notes": ["BoltzTraP2 interpolated the bands from 299 irreducible k-points. The sums over the Fermi surface are at 300 K, without spin–orbit coupling, averaged over magnetic domains. The plasma frequency is Drude's, unscreened. All electrons are taken to have one mean free path λ, which isn't calculated. Correlations that make electrons heavier are left out.", "These are the figures of the magnetic order that is given, and can change much with that order.", "The remaining notes are on the crystal's structure and ground state.", "r²SCAN can give a metal moments that are too large, or that the real one lacks, and can choose the wrong order."], "caution": "The crystal's structure or ground state is in some doubt; see the notes after the results.", "structure": {"cell": {"a": 5.918}, "sites": [["Mn", "4a", 0, 0, 0], ["Ru", "4c", 0.25, 0.25, 0.25], ["Rh", "4d", 0.75, 0.75, 0.75], ["Si", "4b", 0.5, 0.5, 0.5]], "relaxed_in": "r²SCAN", "starting_structure": "a calculated one from the Alexandria database"}, "values": {"plasma_frequency_eV": 3.11, "rms_fermi_velocity_1e5_m_per_s": 3.78, "resistivity_times_mean_free_path_1e-16_ohm_m2": 20.1}, "ground_state": {"method": "r²SCAN", "program": "dft", "energy_above_hull_meV_per_atom": 15, "magnetic_order": "antiferromagnetic"}, "notes_on_the_results": {"notes": ["On their own k-mesh, these sums have 0.33 states per eV and atom at the Fermi level.", "The remaining notes are on the crystal's structure and ground state.", "In its magnetic order, a distortion strains the crystal by up to 0.3% and shifts atoms by up to 0.04 Å, which is averaged out in the structure that is given."]}, "run_times": {"this_property": ["r²SCAN single point with band energies, 5 runs (16 atoms, 1,024 k-points, spin-polarised): from 49 s (bands at 49 k-points) to 98 s (bands at 320 k-points) on 16 vCPUs (AMD EPYC), summing to 6.2 min.", "BoltzTraP2, band interpolation and Boltzmann transport, 3 runs (16 atoms, 16 bands): from 4 s (49 irreducible k-points) to 6 s (299 irreducible k-points) on 4 vCPUs (AMD EPYC), summing to 15 s.", "Together these used 1.7 vCPU-hours."]}}